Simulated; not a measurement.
{"formula": "Cs3SbO3", "space_group": "P2_13", "property": "dielectric response", "method": {"name": "r²SCAN perturbation theory for the field, and r²SCAN+rVV10 finite displacements for the vibrations, at 0 K", "program": "dft", "known_error": "In our tests against measurements, in r²SCAN, electronic permittivities of main-group and closed-shell compounds were typically 4% too high (65 crystals), and static ones under 20 were 4% off (85, mostly measured at room temperature)."}, "notes": ["The indices and the reflectance, at normal incidence, hold well below the gap and above the vibrations, and the polarisability is by Clausius and Mossotti's relation.", "Tensors have x along a and y in the plane of a and b, and a Born tensor is that of the atom at its site's listed position, with a row for each direction of the field. An element's sites are numbered in the structure's order.", "The listed frequencies are harmonic, at Γ and transverse, with each degenerate set given once. Stability away from Γ wasn't calculated.", "The static permittivity is for a cell that keeps its shape, so it leaves out any part from a piezoelectric strain.", "The values leave out spin–orbit coupling.", "The remaining notes are on the crystal's structure and ground state.", "The gap in r²SCAN+rVV10 is typically 20 to 30% too narrow, by our tests."], "caution": "The crystal's structure or ground state is in some doubt; see the notes after the results.", "structure": {"cell": {"a": 9.078}, "sites": [["Cs", "4a", 0.02, 0.02, 0.02], ["Cs", "4a", 0.2736, 0.2736, 0.2736], ["Cs", "4a", 0.7779, 0.7779, 0.7779], ["Sb", "4a", 0.5046, 0.5046, 0.5046], ["O", "12b", 0.0057, 0.2062, 0.4595]], "relaxed_in": "r²SCAN+rVV10", "starting_structure": "a measured one from the Crystallography Open Database"}, "values": {"static_permittivity": 7.82, "electronic_permittivity": 3.27, "ionic_permittivity": 4.55, "refractive_index": 1.81, "principal_refractive_indices": [1.807, 1.807, 1.807], "birefringence": 0.0, "reflectance_below_the_gap": 0.083, "electronic_polarisability_Å3_per_formula_unit": 19.2, "static_permittivity_tensor": [[7.82, 0, 0], [0, 7.82, 0], [0, 0, 7.82]], "electronic_permittivity_tensor": [[3.27, 0, 0], [0, 3.27, 0], [0, 0, 3.27]], "born_charges_e": [{"site": "Cs1", "mean": 1.46, "tensor": [[1.46, -0.03, 0.04], [0.04, 1.46, -0.03], [-0.03, 0.04, 1.46]]}, {"site": "Cs2", "mean": 1.3, "tensor": [[1.3, -0.02, 0.01], [0.01, 1.3, -0.02], [-0.02, 0.01, 1.3]]}, {"site": "Cs3", "mean": 1.26, "tensor": [[1.26, -0.13, -0.13], [-0.13, 1.26, -0.13], [-0.13, -0.13, 1.26]]}, {"site": "Sb", "mean": 1.77, "tensor": [[1.77, -0.22, -0.19], [-0.19, 1.77, -0.22], [-0.22, -0.19, 1.77]]}, {"site": "O", "mean": -1.93, "tensor": [[-1.51, -0.3, 0.07], [0.06, -2.83, 0.07], [0.02, 0.41, -1.45]]}], "infrared_active_frequencies_cm-1": [46, 52, 57, 60, 65, 73, 76, 87, 93, 106, 110, 136, 146, 160, 271, 304, 323, 599, 611, 664], "permittivity_that_each_adds": [0.07, 0.01, 0.07, 0.0, 0.0, 0.47, 0.12, 0.14, 0.19, 1.27, 0.46, 0.54, 0.29, 0.08, 0.23, 0.01, 0.21, 0.3, 0.04, 0.04], "other_optical_frequencies_cm-1": [40, 50, 54, 56, 67, 73, 104, 110, 142, 144, 271, 305, 591, 661], "highest_polar_longitudinal_frequency_cm-1": 672}, "ground_state": {"method": "r²SCAN+rVV10", "program": "dft", "energy_above_hull_meV_per_atom": 0, "magnetic_order": "none"}, "notes_on_the_results": {"notes": ["Of the 4.55 that the ions add to the mean permittivity, 1.27 comes from the vibration at 106 cm⁻¹ (kinetic energy 48% Sb, 40% Cs and 13% O), 0.54 from that at 136 cm⁻¹ (88% O) and 0.47 from that at 73 cm⁻¹ (95% Cs). The polar vibrations' mean frequency, weighted by what each adds and taken over inverse squares, is 109 cm⁻¹. That leaves out those under 57 cm⁻¹, which together add only 0.07.", "The lowest optical vibration's kinetic energy is 81% Cs and 12% Sb, and the highest one's 92% O.", "The remaining notes are on the crystal's structure and ground state.", "Learned potentials relaxed some other structures of this formula and put them higher, and DFT didn't calculate them, so one may still be lower."]}, "run_times": {"this_property": ["r²SCAN+rVV10 finite-difference Γ-point phonons with their ground state (28 atoms, 3×3×3 k-mesh): 3.5 min on 16 vCPUs (AMD EPYC).", "r²SCAN DFPT permittivity and Born charges with their ground state (28 atoms, 3×3×3 k-mesh, further k-points of its own for the field's response): 22 s on 16 vCPUs (AMD EPYC).", "Together these used 61 vCPU-minutes."]}}